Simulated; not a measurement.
{"formula": "C22H24N6O12Zn2", "space_group": "P-1", "property": "refractive index and optical absorption", "method": {"name": "r²SCAN+rVV10 by independent particles, moved to HSE06's gap, without excitons, local fields, phonons or spin–orbit coupling", "program": "dft", "known_error": "In our tests on 54 crystals with direct gaps over 1.2 eV, it missed the refractive index measured below the gap by 3% on average, while Abbe numbers were about a quarter too high, and absorption near the edge was often only half the measured."}, "notes": ["Local fields would lower the index and the absorption most for light polarised perpendicular to its layers. In our tests on four layered semiconductors, that index less the one within the layers was 0.2 to 0.6 too high, so a large birefringence may be half the real one, and a small one many times too small or of the wrong sign.", "Coordinates of k are in the reciprocal axes of the conventional cell.", "The remaining notes are on the crystal's structure and ground state.", "The gap in r²SCAN+rVV10 is typically 20 to 30% too narrow, by our tests."], "values": {"refractive_index_at_long_wavelengths": 1.72, "electronic_permittivity": 2.96, "refractive_index_at_589_nm": 1.75, "refractive_index_at_589_nm_by_polarisation": {"at 24° from a": 1.53, "nearly perpendicular to the ab plane": 1.84, "at 42° from b": 1.87}, "birefringence_at_long_wavelengths": 0.309, "birefringence_at_589_nm": 0.341, "abbe_number": 30, "onset_of_direct_absorption_at_1_per_μm_eV": 4.96, "onset_above_band_gap_eV": 0.0, "onset_of_direct_absorption_at_10_per_μm_eV": 5.1, "direct_absorption_at_589_nm_per_μm": 0, "efficiency_of_an_ideal_solar_cell_0.5_μm_thick_by_direct_absorption_percent": 0.0}, "structure": {"cell": {"a": 7.199, "b": 9.241, "c": 10.043, "alpha": 82, "beta": 70.67, "gamma": 73.05}, "sites": [["N", "2i", -0.0002, 0.2574, 0.346], ["N", "2i", 0.0134, 0.6567, 0.864], ["N", "2i", 0.1288, 0.1489, 0.2523], ["H", "2i", 0.0368, 0.6255, 0.0665], ["H", "2i", 0.1916, 0.5224, 0.6837], ["H", "2i", 0.1636, 0.9572, 0.9774], ["H", "2i", 0.2055, 0.1513, 0.0277], ["H", "2i", 0.2253, 0.4967, 0.9403], ["H", "2i", 0.2121, 0.9606, 0.3198], ["H", "2i", 0.2394, 0.9159, 0.4646], ["H", "2i", 0.2811, 0.2556, 0.7762], ["H", "2i", 0.3634, 0.723, 0.0679], ["H", "2i", 0.3835, 0.4672, 0.1038], ["H", "2i", 0.494, 0.8272, 0.5518], ["H", "2i", 0.4946, 0.7375, 0.2748], ["Zn", "2i", 0.0107, 0.7428, 0.4457], ["C", "2i", 0.0647, 0.5564, 0.9787], ["C", "2i", 0.0846, 0.6269, 0.7257], ["C", "2i", 0.1196, 0.204, 0.1269], ["C", "2i", 0.1883, 0.0501, 0.7079], ["C", "2i", 0.2729, 0.442, 0.3862], ["C", "2i", 0.2814, 0.8783, 0.9041], ["C", "2i", 0.3144, 0.9086, 0.759], ["C", "2i", 0.3909, 0.7451, 0.955], ["C", "2i", 0.4309, 0.3307, 0.2847], ["C", "2i", 0.4614, 0.8044, 0.6647], ["C", "2i", 0.4679, 0.3604, 0.1398], ["O", "2i", 0.0814, 0.1539, 0.79], ["O", "2i", 0.1938, 0.0604, 0.5781], ["O", "2i", 0.1945, 0.3952, 0.5103], ["O", "2i", 0.2283, 0.578, 0.3389], ["O", "2i", 0.2433, 0.8691, 0.3813], ["O", "2i", 0.3716, 0.3089, 0.7888]], "relaxed_in": "r²SCAN+rVV10", "starting_structure": "a measured one from the Crystallography Open Database"}, "ground_state": {"method": "r²SCAN+rVV10", "program": "dft", "energy_above_hull_meV_per_atom": 180, "magnetic_order": "none"}, "notes_on_the_results": {"notes": ["Every transition is moved up by 1.10 eV, which makes the least direct gap 4.96 eV, as in HSE06. That is also its band gap.", "The transition across r²SCAN+rVV10's least direct gap, at the zone-boundary point k = (0, 0.5, 0.5), is weak: its Kane energy 2|p|²/m is 0.28 eV, as a mean over polarisations. The first transition at that point whose mean Kane energy is 1 eV or more lies 0.87 eV higher.", "Some polarisation reaches 1 per μm at 4.96 eV, and at 5.25 eV all of them do, a spread of 0.30 eV. The first polarisation lies at 39° from c and the last at 30° from a, 80° apart.", "Up to 12 eV, the mean ε₂, smoothed by 0.1 eV, has peaks of 3.2 at 5.7 eV, 3.4 at 6.1 eV, 3.4 at 7.7 eV and 1.6 at 8.8 eV.", "The onsets share the error of HSE06's gap. In our tests on crystals other than halides to which it gave 4 to 6 eV, HSE06 missed 14 measured band gaps by 0.4 eV on average, nearly always too narrow, and 28 edges of absorption by as much, either way."]}, "run_times": {"this_property": ["HSE06 single point with band energies (66 atoms, 12 k-points, bands at 8 k-points): 40 s on 32 vCPUs (AMD EPYC).", "r²SCAN+rVV10 single point with independent-particle optics (66 atoms, 36 k-points, 271 bands, k·p interpolation between the k-points): 62 s on 16 vCPUs (AMD EPYC).", "r²SCAN+rVV10 single point with independent-particle optics (66 atoms, 36 k-points, 1 k-point for the optics, 97 empty bands): 33 s on 16 vCPUs (AMD EPYC).", "Together these used 47 vCPU-minutes."]}}